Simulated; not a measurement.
{"material": "amorphous SiO₂/largely crystalline HfO₂ with an oxide layer of 75% Ti and 25% Sn", "family": "dipole layers between amorphous silica and largely crystalline hafnia", "design": {"dopant": "Sn", "codopant": "Ti", "share": 75}, "added_cations_1e14_per_cm2": {"Sn": 1.81, "Ti": 5.44}, "method": "Learned potentials made this structure. NEP89 quenched the two films, and PET-MAD relaxed them, and then, with every mass set to 25 u, melted the middle of the stack at 5000 K, held it at 3200 K for 4.5 ps, cooled it to 1400 K in 9 ps and then to 100 K, and relaxed it. r²SCAN at 500 eV (PAW, Γ point, dipole correction) then relaxed it for up to 12 steps, towards 0.12 eV/Å. Atoms tagged 0 stayed where the potentials put them, and those tagged 2 moved as one body. The undoped stacks' and crystalline oxides' values were calculated beforehand in the DFT code, with the same PAW files. A threshold shift is the vacuum step of a blank, which is the same stack with a layer of HfO₂, less this stack's.", "check_against_measurements": "This method missed its check: for six elements, differences between mean shifts were 0.32 V off, where 0.25 was allowed and predicting no change gives 0.44. That supports a large change's direction, and not its size. The other quantities are unchecked. No measured shift was compared for Sn. Measured with Ti alone, in other stacks: about +0.25 V for 1 nm of its oxide (Maeng et al., Applied Physics Letters 96, 082905, 2010).", "limits": "There is no silicon channel, gate metal or fixed charge, and the layer was put at the interface by hand. The potentials have no explicit long-range electrostatics. PET-MAD's energies favour large dipoles more than r²SCAN's do, so it probably exaggerates differences between layers. The slab's free faces can set its gap. The melt's height is fixed by an assumed volume for each oxide, which the added thickness mostly repeats.", "note": "This is one small glass. Its step scatters from glass to glass by 0.6 to 1.2 V, depending on the layer, so only the mean of many is a prediction. A state's shares are as the DFT code divides it among the atoms, and another division would give other shares.", "zero_of_the_shifts": "The blank only adds HfO₂ to HfO₂, which should shift nothing, yet its vacuum step lies 0.26 ± 0.05 V from that of the stack with no layer, for an unknown cause. So the zero of these shifts is unsure by about that much, and those from the blank were mostly more negative than the measured ones. This layer's mean shift is negative from the blank and positive from the stack with no layer, so the calculation doesn't show which way it moves a threshold.", "threshold_shift_of_all_cells_V": {"mean": -0.15, "standard_error": 0.065, "cells": 123, "mean_from_the_stack_with_no_layer": 0.126}, "r2SCAN": {"vacuum_step_hafnia_less_silica_eV": -1.434, "slab_gap_eV": 2.637, "highest_filled_state_shares": {"Si": 0.01, "O": 0.95, "Hf": 0.01, "Ti": 0.02, "Sn": 0.01}, "lowest_empty_state_shares": {"Si": 0.0, "O": 0.18, "Hf": 0.04, "Ti": 0.78, "Sn": 0.0}, "threshold_shift_V": 0.041, "largest_force_left_eV_per_angstrom": 0.086, "dopants": {"Sn": {"effective_coordination_number": 4.91, "oxygen_bond_angstrom": 2.027, "share_of_its_oxygens_on_Si": 0.1, "share_of_its_oxygens_on_Hf": 0.8}, "Ti": {"effective_coordination_number": 4.35, "oxygen_bond_angstrom": 1.862, "share_of_its_oxygens_on_Si": 0.42, "share_of_its_oxygens_on_Hf": 0.58}}, "Si_O_Si_bridges": 39, "oxygens_on_one_Si": 18, "O_O_bonds": 0}, "structure_from_the_learned_potentials": {"cell_angstrom": [10.5, 10.5, 29.0], "elements": "Si O O O O O O O O O Si Si O Si O O O O O Si O O Si Si Si O O Si O O O O O Si Si Si Si O O O Si O Si O O Si O Si O O O O O O O Si Si O O Si O Si Si O O Si O O O O O Si Hf Hf O Hf Hf O O O Hf O Hf O O O O O O O O O O O Hf Hf O O O O O O O O O O O Hf O O O Hf O Hf Hf O Hf O O Hf O Hf Hf O O Hf O O Hf O O Hf Hf O Hf O O O Hf O Hf O O Hf O O Ti O O Ti O O Ti Sn O O Ti O O Ti O Sn O O Ti O O O", "tags": "010010000000111110100001100110100011110101010110101010110010011000011110111212122212222222211122112221121221121212111212122211122111212111121221111111111111111111111111", "positions_angstrom": [[1.001, 0.464, 6.213], [0.591, 9.052, 10.023], [0.733, 9.462, 5.586], [10.414, 1.648, 5.872], [2.101, 10.348, 11.798], [9.079, 9.995, 8.55], [3.467, 5.588, 7.425], [7.79, 6.24, 5.225], [2.524, 7.428, 5.6], [0.857, 7.606, 7.538], [3.625, 1.691, 6.677], [9.263, 5.832, 5.808], [9.196, 8.809, 14.729], [5.293, 9.132, 13.592], [6.467, 1.254, 12.11], [7.029, 5.538, 13.871], [10.377, 9.598, 12.738], [1.061, 4.887, 7.775], [1.544, 0.805, 14.6], [0.24, 6.236, 8.168], [2.949, 3.075, 7.163], [9.174, 3.035, 7.905], [0.988, 7.881, 5.936], [7.827, 5.057, 11.151], [2.934, 4.0, 11.232], [4.939, 6.402, 5.277], [7.831, 2.153, 5.847], [8.685, 2.63, 16.475], [0.126, 6.148, 9.769], [4.55, 7.909, 7.357], [5.292, 2.178, 9.974], [6.599, 3.22, 7.905], [0.977, 0.293, 7.819], [2.572, 4.368, 8.038], [6.557, 2.38, 10.991], [0.064, 10.313, 9.08], [0.207, 5.552, 11.281], [7.464, 9.029, 10.406], [10.41, 6.859, 5.215], [5.703, 8.334, 12.24], [3.802, 6.824, 6.392], [7.901, 2.318, 10.096], [9.294, 2.764, 6.281], [7.854, 4.845, 9.541], [5.089, 1.95, 6.009], [6.515, 7.828, 10.959], [2.983, 4.143, 9.591], [7.906, 3.385, 8.882], [5.187, 1.527, 17.883], [3.947, 0.714, 7.91], [4.29, 10.368, 13.257], [9.305, 6.053, 7.432], [0.03, 0.798, 10.418], [6.349, 5.993, 7.387], [1.44, 4.559, 11.57], [2.644, 0.956, 15.748], [7.565, 9.588, 8.881], [6.233, 4.165, 5.45], [0.288, 6.835, 12.236], [6.339, 5.727, 5.78], [6.504, 0.295, 8.655], [5.019, 0.749, 9.147], [0.598, 10.038, 11.36], [2.498, 0.951, 5.765], [7.126, 8.416, 7.862], [6.422, 2.822, 6.318], [9.533, 4.225, 5.555], [3.094, 7.034, 16.88], [5.632, 7.289, 9.697], [3.148, 2.462, 11.714], [4.384, 10.349, 10.321], [5.906, 7.376, 8.092], [8.937, 2.637, 19.737], [0.255, 0.439, 18.003], [0.42, 1.85, 19.466], [8.754, 7.057, 23.356], [3.572, 0.24, 18.419], [1.75, 8.311, 21.772], [3.662, 9.539, 20.151], [1.753, 0.336, 21.966], [3.503, 9.723, 22.255], [5.253, 8.311, 21.774], [7.084, 5.357, 18.317], [0.006, 5.907, 23.78], [3.503, 3.1, 23.727], [8.753, 5.584, 21.97], [0.003, 8.347, 23.728], [5.251, 3.06, 21.77], [6.999, 3.099, 23.726], [7.002, 8.349, 23.731], [3.504, 0.66, 23.78], [2.051, 1.35, 17.25], [5.123, 4.151, 18.062], [4.562, 8.04, 14.54], [3.503, 4.472, 22.255], [0.003, 9.722, 22.258], [3.368, 1.832, 19.666], [1.55, 8.063, 14.575], [0.004, 3.099, 23.725], [7.002, 0.66, 23.785], [1.753, 3.062, 21.77], [6.915, 9.292, 20.059], [0.001, 7.547, 18.422], [3.504, 5.909, 23.783], [3.308, 9.982, 16.215], [8.752, 8.311, 21.774], [5.255, 0.336, 21.966], [9.48, 7.905, 16.587], [8.677, 3.453, 17.922], [5.252, 5.586, 21.967], [4.064, 4.881, 12.034], [7.002, 9.722, 22.26], [9.792, 6.439, 14.954], [1.754, 7.056, 23.354], [5.215, 2.854, 19.67], [1.842, 9.665, 18.445], [6.938, 0.28, 18.264], [8.752, 0.335, 21.971], [3.272, 7.109, 19.62], [5.254, 1.807, 23.354], [5.57, 6.709, 18.719], [8.753, 1.807, 23.355], [5.252, 7.057, 23.356], [7.001, 5.91, 23.78], [9.007, 3.657, 15.267], [10.18, 0.129, 14.704], [8.869, 0.778, 18.754], [0.004, 0.66, 23.781], [1.754, 1.809, 23.354], [8.169, 6.518, 19.505], [10.443, 9.421, 20.171], [1.54, 8.166, 19.615], [7.002, 4.473, 22.255], [10.446, 4.169, 20.19], [0.004, 4.472, 22.255], [8.707, 1.219, 13.9], [6.992, 4.149, 20.031], [9.896, 1.521, 16.396], [8.728, 8.317, 19.62], [1.756, 5.587, 21.964], [5.345, 3.02, 16.21], [3.499, 8.35, 23.726], [8.752, 3.061, 21.772], [3.627, 5.632, 18.271], [8.19, 9.03, 17.73], [9.321, 4.762, 11.673], [3.629, 0.677, 11.787], [6.885, 4.444, 16.387], [4.433, 4.58, 15.272], [10.474, 7.718, 13.759], [3.597, 4.357, 20.165], [6.87, 1.626, 19.784], [3.081, 8.22, 15.578], [1.782, 3.303, 19.655], [0.166, 9.625, 16.474], [6.519, 9.909, 14.331], [6.965, 1.139, 13.899], [3.856, 1.921, 15.447], [5.231, 9.459, 18.232], [5.101, 8.271, 19.684], [2.093, 4.437, 18.059], [5.327, 4.568, 13.531], [7.416, 6.571, 11.442], [7.288, 1.69, 16.433], [8.155, 5.283, 15.264], [8.114, 6.435, 16.834], [6.681, 3.922, 11.673], [6.108, 2.776, 14.247]]}, "structure_after_r2SCAN": {"cell_angstrom": [10.5, 10.5, 29.0], "elements": "Si O O O O O O O O O Si Si O Si O O O O O Si O O Si Si Si O O Si O O O O O Si Si Si Si O O O Si O Si O O Si O Si O O O O O O O Si Si O O Si O Si Si O O Si O O O O O Si Hf Hf O Hf Hf O O O Hf O Hf O O O O O O O O O O O Hf Hf O O O O O O O O O O O Hf O O O Hf O Hf Hf O Hf O O Hf O Hf Hf O O Hf O O Hf O O Hf Hf O Hf O O O Hf O Hf O O Hf O O Ti O O Ti O O Ti Sn O O Ti O O Ti O Sn O O Ti O O O", "tags": "010010000000111110100001100110100011110101010110101010110010011000011110111212122212222222211122112221121221121212111212122211122111212111121221111111111111111111111111", "positions_angstrom": [[1.001, 0.464, 6.213], [0.557, 9.06, 10.032], [0.733, 9.462, 5.586], [10.414, 1.648, 5.872], [2.077, 10.288, 11.806], [9.079, 9.995, 8.55], [3.467, 5.588, 7.425], [7.79, 6.24, 5.225], [2.524, 7.428, 5.6], [0.857, 7.606, 7.538], [3.625, 1.691, 6.677], [9.263, 5.832, 5.808], [8.972, 8.901, 14.646], [5.195, 9.17, 13.581], [6.328, 1.327, 12.108], [6.732, 5.725, 13.883], [10.257, 9.679, 12.71], [1.061, 4.887, 7.775], [1.294, 0.906, 14.537], [0.24, 6.236, 8.168], [2.949, 3.075, 7.163], [9.174, 3.035, 7.905], [0.988, 7.881, 5.936], [7.762, 5.08, 11.127], [2.833, 4.007, 11.212], [4.939, 6.402, 5.277], [7.831, 2.153, 5.847], [8.376, 2.764, 16.446], [0.084, 6.169, 9.771], [4.55, 7.909, 7.357], [5.239, 2.194, 9.942], [6.599, 3.22, 7.905], [0.977, 0.293, 7.819], [2.572, 4.368, 8.038], [6.484, 2.434, 10.976], [0.06, 10.319, 9.078], [0.124, 5.578, 11.285], [7.446, 9.043, 10.412], [10.41, 6.859, 5.215], [5.64, 8.372, 12.236], [3.802, 6.824, 6.392], [7.851, 2.335, 10.113], [9.294, 2.764, 6.281], [7.84, 4.854, 9.525], [5.089, 1.95, 6.009], [6.478, 7.858, 10.965], [2.942, 4.135, 9.588], [7.906, 3.385, 8.882], [4.872, 1.655, 17.895], [3.947, 0.714, 7.91], [4.245, 10.452, 13.242], [9.305, 6.053, 7.432], [0.044, 0.828, 10.397], [6.349, 5.993, 7.387], [1.348, 4.569, 11.555], [2.382, 1.051, 15.692], [7.565, 9.588, 8.881], [6.233, 4.165, 5.45], [0.185, 6.858, 12.259], [6.339, 5.727, 5.78], [6.504, 0.295, 8.655], [5.016, 0.747, 9.142], [0.563, 10.061, 11.357], [2.498, 0.951, 5.765], [7.126, 8.416, 7.862], [6.422, 2.822, 6.318], [9.533, 4.225, 5.555], [2.882, 7.135, 16.819], [5.614, 7.306, 9.696], [3.056, 2.474, 11.704], [4.372, 10.346, 10.315], [5.906, 7.376, 8.092], [8.582, 2.784, 19.723], [-0.086, 0.619, 17.943], [0.081, 2.005, 19.42], [8.377, 7.182, 23.353], [3.225, 0.384, 18.395], [1.373, 8.437, 21.769], [3.277, 9.676, 20.139], [1.376, 0.462, 21.964], [3.126, 9.849, 22.253], [4.876, 8.437, 21.771], [6.744, 5.516, 18.299], [-0.371, 6.033, 23.777], [3.126, 3.226, 23.724], [8.376, 5.71, 21.967], [-0.374, 8.472, 23.726], [4.874, 3.186, 21.768], [6.622, 3.225, 23.723], [6.625, 8.475, 23.728], [3.127, 0.786, 23.777], [1.756, 1.477, 17.174], [4.762, 4.279, 18.037], [4.381, 8.11, 14.499], [3.126, 4.598, 22.253], [-0.374, 9.847, 22.255], [3.004, 1.986, 19.624], [1.324, 8.164, 14.578], [-0.373, 3.224, 23.722], [6.625, 0.785, 23.782], [1.376, 3.187, 21.768], [6.556, 9.429, 20.05], [-0.333, 7.728, 18.386], [3.127, 6.035, 23.78], [3.01, 10.069, 16.192], [8.375, 8.437, 21.771], [4.878, 0.461, 21.963], [9.164, 8.052, 16.558], [8.353, 3.577, 17.899], [4.875, 5.712, 21.964], [3.954, 4.919, 11.981], [6.626, 9.848, 22.257], [9.542, 6.56, 14.994], [1.378, 7.182, 23.351], [4.872, 2.993, 19.659], [1.478, 9.845, 18.435], [6.607, 0.405, 18.274], [8.375, 0.461, 21.968], [2.899, 7.265, 19.574], [4.877, 1.933, 23.351], [5.223, 6.831, 18.762], [8.376, 1.933, 23.353], [4.876, 7.183, 23.353], [6.624, 6.036, 23.777], [8.674, 3.81, 15.253], [9.931, 0.228, 14.636], [8.531, 0.933, 18.723], [-0.373, 0.785, 23.778], [1.377, 1.934, 23.351], [7.877, 6.638, 19.465], [10.071, 9.548, 20.177], [1.181, 8.352, 19.608], [6.625, 4.598, 22.252], [10.077, 4.298, 20.184], [-0.373, 4.598, 22.252], [8.451, 1.335, 13.892], [6.623, 4.294, 20.011], [9.602, 1.677, 16.342], [8.373, 8.451, 19.605], [1.379, 5.712, 21.961], [5.054, 3.136, 16.205], [3.122, 8.476, 23.723], [8.375, 3.187, 21.769], [3.282, 5.767, 18.263], [7.853, 9.182, 17.716], [9.245, 4.783, 11.682], [3.574, 0.698, 11.739], [6.564, 4.597, 16.39], [4.133, 4.655, 15.22], [10.269, 7.772, 13.75], [3.243, 4.495, 20.16], [6.53, 1.76, 19.792], [2.883, 8.316, 15.524], [1.424, 3.46, 19.648], [-0.166, 9.776, 16.438], [6.393, 9.942, 14.365], [6.716, 1.219, 13.919], [3.637, 1.967, 15.413], [4.872, 9.578, 18.231], [4.723, 8.411, 19.684], [1.712, 4.628, 18.076], [5.117, 4.653, 13.531], [7.372, 6.595, 11.446], [6.98, 1.82, 16.401], [7.858, 5.449, 15.274], [7.754, 6.624, 16.8], [6.602, 3.972, 11.647], [5.865, 2.881, 14.233]]}, "run_times": ["melt and quench of 2 cells with the learned potential PET-MAD, 64 runs (168 atoms): 2,200 to 5,316 s each on 4 vCPUs (AMD EPYC, Intel Xeon).", "r²SCAN relaxation, 128 runs (168 atoms): 105 to 1,274 s each on 16 vCPUs (AMD EPYC, Intel Xeon).", "HSE06 single point, 4 runs (168 atoms): 670 to 1,073 s each on 16 vCPUs (AMD EPYC, Intel Xeon)."]}